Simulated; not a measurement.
{"formula": "K2Co(CO3)2·4H2O", "space_group": "P2_1/c", "property": "electric field gradients and quadrupole couplings", "method": {"name": "r²SCAN+U+rVV10 (U = 2.3 eV on Co)", "program": "dft", "known_error": "In our tests on 74 crystals, none a known magnet or with a U, 83 quadrupole couplings lay typically 10% from the measured ones, but small ones can be far off, and in four salts with nearly degenerate d orbitals Fe's Mössbauer splittings were mostly 1.6 to 3 times too large."}, "notes": ["The gradients are for atoms at rest. Vzz is the tensor's principal value of largest size. A coupling is the size of eQVzz/h, for the isotope's tabulated quadrupole moment Q (Stone, IAEA, INDC(NDS)-0833, 2021). A site's number counts its element's sites in the structure's order.", "The gradients are those of the magnetic state, whose order, uneven filling of the orbitals or slight distortion can give a site a gradient or an asymmetry that the structure's symmetry forbids. Where it makes a site's atoms differ, the largest is given. An NQR line leaves out the hyperfine field of that order, which would split it.", "Our tests had no ²H. Where water or a CH₃, NH₃ or NH₄ group turns, a measured coupling is an average, and can be far smaller.", "The remaining notes are on the crystal's structure and ground state.", "In our tests on oxides, the gap in r²SCAN with a U missed measured ones by 0.5 eV on average, and was about as often too wide as too narrow.", "r²SCAN+U+rVV10 can choose the wrong magnetic order, or give one to a crystal that really has none."], "caution": "Some of these results are doubtful; see the notes after them.", "structure": {"cell": {"a": 6.674, "b": 6.151, "c": 12.075, "beta": 112.79}, "sites": [["K", "4e", 0.228, 0.1384, 0.3159], ["Co", "2a", 0, 0, 0], ["H", "4e", 0.1968, 0.6582, 0.3625], ["H", "4e", 0.2104, 0.6956, 0.9773], ["H", "4e", 0.3112, 0.1829, 0.574], ["H", "4e", 0.4315, 0.094, 0.1087], ["C", "4e", 0.2593, 0.6436, 0.1759], ["O", "4e", 0.1084, 0.727, 0.4033], ["O", "4e", 0.1235, 0.6975, 0.6508], ["O", "4e", 0.3009, 0.1619, 0.0487], ["O", "4e", 0.3169, 0.5484, 0.2782], ["O", "4e", 0.337, 0.5781, 0.0988]], "relaxed_in": "r²SCAN+U+rVV10 (U = 2.3 eV on Co)", "starting_structure": "a measured one from the Crystallography Open Database"}, "values": {"sites": {"K": {"Vzz_1e21_V_per_m2": 1.74, "asymmetry": 0.11, "isotope": "39K", "quadrupole_coupling_size_MHz": 2.53, "highest_NQR_line_MHz": 1.27}, "Co": {"Vzz_1e21_V_per_m2": 10.0, "asymmetry": 0.85, "Vzz_axis": "at 64° to its shortest bond (to O)", "isotope": "59Co", "quadrupole_coupling_size_MHz": 102, "highest_NQR_line_MHz": 20.1}, "H1": {"Vzz_1e21_V_per_m2": 2.72, "asymmetry": 0.11, "isotope": "2H", "quadrupole_coupling_size_MHz": 0.188, "highest_NQR_line_MHz": 0.146}, "H2": {"Vzz_1e21_V_per_m2": 2.35, "asymmetry": 0.12, "isotope": "2H", "quadrupole_coupling_size_MHz": 0.162, "highest_NQR_line_MHz": 0.126}, "H3": {"Vzz_1e21_V_per_m2": 2.79, "asymmetry": 0.13, "isotope": "2H", "quadrupole_coupling_size_MHz": 0.193, "highest_NQR_line_MHz": 0.151}, "H4": {"Vzz_1e21_V_per_m2": 3.27, "asymmetry": 0.11, "isotope": "2H", "quadrupole_coupling_size_MHz": 0.226, "highest_NQR_line_MHz": 0.176}, "C": {"Vzz_1e21_V_per_m2": 3.01, "asymmetry": 0.09}, "O1": {"Vzz_1e21_V_per_m2": -9.8, "asymmetry": 0.96, "isotope": "17O", "quadrupole_coupling_size_MHz": 6.07, "highest_NQR_line_MHz": 1.62}, "O2": {"Vzz_1e21_V_per_m2": 12.4, "asymmetry": 0.79, "isotope": "17O", "quadrupole_coupling_size_MHz": 7.66, "highest_NQR_line_MHz": 2.1}, "O3": {"Vzz_1e21_V_per_m2": -12.1, "asymmetry": 0.73, "isotope": "17O", "quadrupole_coupling_size_MHz": 7.48, "highest_NQR_line_MHz": 2.07}, "O4": {"Vzz_1e21_V_per_m2": 11.9, "asymmetry": 0.93, "isotope": "17O", "quadrupole_coupling_size_MHz": 7.39, "highest_NQR_line_MHz": 1.98}, "O5": {"Vzz_1e21_V_per_m2": 12.0, "asymmetry": 0.78, "isotope": "17O", "quadrupole_coupling_size_MHz": 7.43, "highest_NQR_line_MHz": 2.04}}}, "ground_state": {"method": "r²SCAN+U+rVV10", "program": "dft", "energy_above_hull_meV_per_atom": 0, "magnetic_order": "ferromagnetic", "kind_of_order_is_decided_in_this_method": false}, "notes_on_the_results": {"notes": ["By Löwdin's projections, Co's d orbitals hold 7.22 electrons, and dxy + dx²−y² − (dxz + dyz)/2 − dz² is +0.37, with z along the axis of Vzz. These counts move charge from anions to cations, so they compare only between sites with like neighbours, and to about 0.03 electron. A positive imbalance makes Vzz more positive, but uneven p orbitals, which aren't counted, often outweigh it.", "Where the asymmetry is near 1, Vzz's sign and axis say little.", "The remaining notes are on the crystal's structure and ground state.", "The magnetic order is undecided, since the lowest states are too close to rank with confidence.", "The electrons with a U may settle in several states, and this is the lowest that a search found in this cell."]}, "run_times": {"this_property": ["r²SCAN+U+rVV10 single point with electric field gradients (46 atoms, 90 k-points, spin-polarised): 61 s on 16 vCPUs (AMD EPYC).", "r²SCAN+U+rVV10 single point (46 atoms, 90 k-points, spin-polarised): 91 s on 16 vCPUs (AMD EPYC).", "Together these used 41 vCPU-minutes."]}}